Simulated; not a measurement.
{"series": "A free film of tetragonal (P4₂/nmc) HfO2 with (001) faces, 6 layers of cations thick, at its crystal's own lattice, with n × (O replaced by 2 F) on each face of the cell", "what_changes": "the number n", "about": "These values are gathered from the members' own records, and the series may have further members that aren't given here. A pair of members is compared in the methods that have both. The methods disagree on it if two put it in opposite orders, each by more than any stated margin, and it's otherwise too close to tell if one is within that margin. Signs are counted likewise. A percentage is null where the mean size is within the margin. Agreement between methods doesn't show that they're right.", "quantities": [{"quantity": "the film's energy over the compound's usual crystal, against free HF and H2O at 0 K, in meV per cation", "methods_and_checks": ["Single points, in VASP unless another code is named, on r²SCAN+rVV10 structures that the learned potential PET-MAD searched, at 0 K with static nuclei. One-shot HSE06 is HSE06's energy and levels on r²SCAN+rVV10's orbitals, without self-consistency. It hasn't been checked against measurements. A search with twice the effort, from another seed, found a lower form, by over 0.02 J/m², in 3 of 34 films with an ending or moved ions that keep their phase. The largest gain was 0.09 J/m², or 8% of their mean surface energy. The records give the forms so found, but a film with no such start may have missed as much."], "members": [{"member": "n = 1", "note": "It has left its phase, as it was cut. The bare film that its change counts from is only metastable, 0.19 J/m² over one that has left the phase, in r²SCAN+rVV10.", "r²SCAN+rVV10": 80.1, "r²SCAN": 30.5, "PBEsol": 46.8, "LDA": 38.1, "one-shot HSE06": 26.5, "HSE06": 25.2}, {"member": "n = 2", "note": "A film that we count as having left this phase is 0.46 J/m² lower in r²SCAN+rVV10. Any faces with which it leaves its phase are passed over, so its faces needn't be those that it has at other thicknesses. The bare film that its change counts from is only metastable, 0.19 J/m² over one that has left the phase, in r²SCAN+rVV10.", "r²SCAN+rVV10": -97.0, "r²SCAN": -114.4, "PBEsol": -64.0, "LDA": -148.9, "one-shot HSE06": -52.4, "HSE06": -53.4}], "agreement": {"margin": 3.0, "all methods": {"on_each_member's_sign": {"agree": 2, "disagree": 0}, "on_each_pair's_order": {"agree": 1, "disagree": 0}}, "r²SCAN against r²SCAN+rVV10": {"on_each_member's_sign": {"agree": 2, "disagree": 0}, "on_each_pair's_order": {"agree": 1, "disagree": 0}, "mean_difference": -33.5, "mean_absolute_difference_as_percent_of_the_mean_size": 37.8, "mean_absolute_difference_in_changes_between_members_as_percent_of_their_mean_size": 18.2}, "PBEsol against r²SCAN+rVV10": {"on_each_member's_sign": {"agree": 2, "disagree": 0}, "on_each_pair's_order": {"agree": 1, "disagree": 0}, "mean_difference": -0.15, "mean_absolute_difference_as_percent_of_the_mean_size": 37.4, "mean_absolute_difference_in_changes_between_members_as_percent_of_their_mean_size": 37.4}, "LDA against r²SCAN+rVV10": {"on_each_member's_sign": {"agree": 2, "disagree": 0}, "on_each_pair's_order": {"agree": 1, "disagree": 0}, "mean_difference": -47.0, "mean_absolute_difference_as_percent_of_the_mean_size": 53.0, "mean_absolute_difference_in_changes_between_members_as_percent_of_their_mean_size": 5.6}, "one-shot HSE06 against r²SCAN+rVV10": {"on_each_member's_sign": {"agree": 2, "disagree": 0}, "on_each_pair's_order": {"agree": 1, "disagree": 0}, "mean_difference": -4.5, "mean_absolute_difference_as_percent_of_the_mean_size": 55.4, "mean_absolute_difference_in_changes_between_members_as_percent_of_their_mean_size": 55.4}, "HSE06 against r²SCAN+rVV10": {"on_each_member's_sign": {"agree": 2, "disagree": 0}, "on_each_pair's_order": {"agree": 1, "disagree": 0}, "mean_difference": -5.65, "mean_absolute_difference_as_percent_of_the_mean_size": 55.6, "mean_absolute_difference_in_changes_between_members_as_percent_of_their_mean_size": 55.6}}}, {"quantity": "the film's gap, in eV", "methods_and_checks": ["Single points, in VASP unless another code is named, on r²SCAN+rVV10 structures that the learned potential PET-MAD searched, at 0 K with static nuclei. One-shot HSE06 is HSE06's energy and levels on r²SCAN+rVV10's orbitals, without self-consistency. The crystals' ionisation energies in HSE06, one-shot or self-consistent, against 9 from photoemission on oxides and GaN: 7% off on average (our mark is 10%), and 3 are too large in size; the changes between them are 71% off (mark 50%), and 24 of 27 go the right way. This missed our marks. A search with twice the effort, from another seed, found a lower form, by over 0.02 J/m², in 3 of 34 films with an ending or moved ions that keep their phase. The largest gain was 0.09 J/m², or 8% of their mean surface energy. The records give the forms so found, but a film with no such start may have missed as much. One-shot gaps are wider than self-consistent ones by 10% in TiO2, 32% in CeO2, and within 5% of them in our other compounds that had both."], "members": [{"member": "n = 1", "note": "It has left its phase, as it was cut. The bare film that its change counts from is only metastable, 0.19 J/m² over one that has left the phase, in r²SCAN+rVV10.", "r²SCAN+rVV10": 4.7, "one-shot HSE06": 5.98, "HSE06": 5.85}, {"member": "n = 2", "note": "A film that we count as having left this phase is 0.46 J/m² lower in r²SCAN+rVV10. Any faces with which it leaves its phase are passed over, so its faces needn't be those that it has at other thicknesses. The bare film that its change counts from is only metastable, 0.19 J/m² over one that has left the phase, in r²SCAN+rVV10.", "r²SCAN+rVV10": 4.59, "one-shot HSE06": 5.88, "HSE06": 5.7}], "agreement": {"margin": 0.05, "all methods": {"on_each_member's_sign": {"agree": 2, "disagree": 0}, "on_each_pair's_order": {"agree": 1, "disagree": 0}}, "one-shot HSE06 against r²SCAN+rVV10": {"on_each_member's_sign": {"agree": 2, "disagree": 0}, "on_each_pair's_order": {"agree": 1, "disagree": 0}, "mean_difference": 1.29, "mean_absolute_difference_as_percent_of_the_mean_size": 27.7, "mean_absolute_difference_in_changes_between_members_as_percent_of_their_mean_size": 9.1}, "HSE06 against r²SCAN+rVV10": {"on_each_member's_sign": {"agree": 2, "disagree": 0}, "on_each_pair's_order": {"agree": 1, "disagree": 0}, "mean_difference": 1.13, "mean_absolute_difference_as_percent_of_the_mean_size": 24.3, "mean_absolute_difference_in_changes_between_members_as_percent_of_their_mean_size": 36.4}}}, {"quantity": "the energy of the change from the bare film, against free HF and H2O at 0 K, in eV for each (O replaced by 2 F)", "methods_and_checks": ["Single points, in VASP unless another code is named, on r²SCAN+rVV10 structures that the learned potential PET-MAD searched, at 0 K with static nuclei. One-shot HSE06 is HSE06's energy and levels on r²SCAN+rVV10's orbitals, without self-consistency. It hasn't been checked against measurements. A search with twice the effort, from another seed, found a lower form, by over 0.02 J/m², in 3 of 34 films with an ending or moved ions that keep their phase. The largest gain was 0.09 J/m², or 8% of their mean surface energy. The records give the forms so found, but a film with no such start may have missed as much."], "members": [{"member": "n = 1", "note": "It has left its phase, as it was cut. The bare film that its change counts from is only metastable, 0.19 J/m² over one that has left the phase, in r²SCAN+rVV10.", "r²SCAN+rVV10": -3.102, "r²SCAN": -3.059, "PBEsol": -2.819, "LDA": -3.233, "one-shot HSE06": -2.889, "HSE06": -2.886}, {"member": "n = 2", "note": "A film that we count as having left this phase is 0.46 J/m² lower in r²SCAN+rVV10. Any faces with which it leaves its phase are passed over, so its faces needn't be those that it has at other thicknesses. The bare film that its change counts from is only metastable, 0.19 J/m² over one that has left the phase, in r²SCAN+rVV10.", "r²SCAN+rVV10": -2.082, "r²SCAN": -1.964, "PBEsol": -1.742, "LDA": -2.177, "one-shot HSE06": -1.681, "HSE06": -1.679}], "agreement": {"margin": 0.03, "all methods": {"on_each_member's_sign": {"agree": 2, "disagree": 0}, "on_each_pair's_order": {"agree": 1, "disagree": 0}}, "r²SCAN against r²SCAN+rVV10": {"on_each_member's_sign": {"agree": 2, "disagree": 0}, "on_each_pair's_order": {"agree": 1, "disagree": 0}, "mean_difference": 0.0805, "mean_absolute_difference_as_percent_of_the_mean_size": 3.1, "mean_absolute_difference_in_changes_between_members_as_percent_of_their_mean_size": 7.4}, "PBEsol against r²SCAN+rVV10": {"on_each_member's_sign": {"agree": 2, "disagree": 0}, "on_each_pair's_order": {"agree": 1, "disagree": 0}, "mean_difference": 0.311, "mean_absolute_difference_as_percent_of_the_mean_size": 12.0, "mean_absolute_difference_in_changes_between_members_as_percent_of_their_mean_size": 5.6}, "LDA against r²SCAN+rVV10": {"on_each_member's_sign": {"agree": 2, "disagree": 0}, "on_each_pair's_order": {"agree": 1, "disagree": 0}, "mean_difference": -0.113, "mean_absolute_difference_as_percent_of_the_mean_size": 4.4, "mean_absolute_difference_in_changes_between_members_as_percent_of_their_mean_size": 3.5}, "one-shot HSE06 against r²SCAN+rVV10": {"on_each_member's_sign": {"agree": 2, "disagree": 0}, "on_each_pair's_order": {"agree": 1, "disagree": 0}, "mean_difference": 0.307, "mean_absolute_difference_as_percent_of_the_mean_size": 11.8, "mean_absolute_difference_in_changes_between_members_as_percent_of_their_mean_size": 18.4}, "HSE06 against r²SCAN+rVV10": {"on_each_member's_sign": {"agree": 2, "disagree": 0}, "on_each_pair's_order": {"agree": 1, "disagree": 0}, "mean_difference": 0.309, "mean_absolute_difference_as_percent_of_the_mean_size": 11.9, "mean_absolute_difference_in_changes_between_members_as_percent_of_their_mean_size": 18.3}}}]}